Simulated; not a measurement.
{"step": "cyclo[C(CHCH3)CHCHCHCH]* → cyclo[C(CHCH2)CHCHCHCH]* + H*", "face": "Rh(211)", "about": "Part of a network of reactions for the thermal atomic layer deposition of Rh on itself. The slab was cut from the crystal at rev-vdW-DF2's lattice (a = 3.811 Å), and is 8.4 Å thick, with its lowest 50% of atoms held. It has (111) terraces three atoms wide, between (100) steps. In rev-vdW-DF2's tests of this slab with Cl, CO and an adatom, a finer k-mesh than the energies' moved an energy of adsorption by up to 0.02 eV (1.3%), a wider cell (where the site was the same) by 0.006 eV (0.4%), and more held layers by 0.03 eV (1.7%), where the percentages are of those energies' mean size. The clean slab has no moment in rev-vdW-DF2, but r²SCAN+rVV10 has a magnetic state that is 2 meV an atom lower, which isn't used.", "method": "Plane-wave PAW DFT in our DFT code. rev-vdW-DF2 made the structures and vibrations, from starts that learned potentials proposed, and r²SCAN+rVV10, optB88-vdW and RPBE are single points on those structures. optB88-vdW is close kin to rev-vdW-DF2, so their agreement shows little, and RPBE has no dispersion, so it binds large fragments too weakly. A star marks what is adsorbed. Each fragment is alone in its cell on a clean face, where a film that grows is crowded and rough. Energies are electronic, with no zero-point energy unless they say so. The slab is Rh72, with its lowest 36 atoms held, in a cell of 1.07 nm² by 25 Å, with a dipole correction. Its k-mesh is 2×2 shifted for structures and 3×3 for energies, which are extrapolated from a Gaussian smearing of 0.2 eV. Each energy had a search for lower electronic states. rev-vdW-DF2's also tested for a magnet, and the other methods have spin only where it found one. Wavenumbers are with the slab held still, so by the reduced mass the stretch of a bond to one of its atoms is too low, by up to about half where that atom is much the lighter. Reactants and products are each at their lowest found, and apart, from runs that aren't among those timed here. Free molecules and solids were relaxed in rev-vdW-DF2 too, in cells and meshes of their own, and each method has one cutoff for them and the slab. Atoms count as bonded within 1.22 times the sum of their covalent radii plus 0.1 Å, and hollows of different stacking aren't told apart.", "search": "The learned potential PET-MAD began 18 scans and 40 guesses with the bonds half made, and refined the lowest, which it also tried at 24 other places. Another learned potential climbed from 32 copies of the lowest tops. DFT tried 4 of the lowest paths, and a lower one may exist. Moves between sites and conformers are taken to be faster than the step. One calculator jumped between all these structures, which is the likely cause of any warning on its trajectory's energy.", "known_errors": ["Against 15 barriers of small molecules on Ru, Rh, Ir and NiAl, derived from measurements (three are those of functionals that match molecular beams, one of them RPBE), the mean absolute error was 0.41 eV (46% of the mean size) in rev-vdW-DF2, 0.50 (55%) in r²SCAN+rVV10, 0.35 (39%) in optB88-vdW and 0.16 (18%) in RPBE. On average rev-vdW-DF2 put the 7 from the gas 0.56 eV (77%) too low, the 5 splittings on the surface 0.29 eV (31%) too low and the 3 recombinations 0.28 eV (22%) too high. In rev-vdW-DF2, 29 differences between them of over 0.2 eV (0.87 on average) were 58% off, and 86% had the right sign. So rev-vdW-DF2 missed our pass mark (0.2 eV and 25%, with differences under 50% off and 85% right in sign). RPBE met it. Trends between faces are barely tested. No measured case had a halogen, a precursor or a large ligand, or was on Mo or a silicide.", "A random 162 steps were searched again on PET-MAD alone, about three times as hard and from another seed. In rev-vdW-DF2 its top was over 0.1 eV lower (about 14% of a typical barrier) in 24, and that much higher in 11. Only 10 of the lower ones were converged saddles that lead to the products, and those were at most 0.5 eV lower.", "As a test of the program alone, VASP made r²SCAN+rVV10 single points on the same structures for 1099 steps of smaller fragments without spin. Its barriers differed from our DFT code's by a mean 0.004 eV (0.6% of their mean size), and by at most 0.03."], "outcome": "The top is a saddle that was converged on DFT's forces, with a negative curvature along its mode. DFT relaxations from its two sides gave the structures before and after it. Those could stop at 0.05 eV/Å, so either may be a shelf and no true minimum.", "top_above_the_reactants_eV": {"rev-vdW-DF2": 0.35, "r²SCAN+rVV10": 0.31, "optB88-vdW": 0.47, "RPBE": 0.44, "range": "0.16 eV, 41% of their mean size (0.16 eV without RPBE)"}, "top_above_the_free_molecule_eV": {"rev-vdW-DF2": -3.32, "r²SCAN+rVV10": -3.86, "optB88-vdW": -3.09, "RPBE": -1.33, "range": "2.53 eV, 87% of their mean size (0.77 eV without RPBE)", "signs": "agree"}, "reaction_energy_eV": {"rev-vdW-DF2": -0.35, "r²SCAN+rVV10": -0.42, "optB88-vdW": -0.28, "RPBE": -0.34, "range": "0.14 eV, 40% of their mean size (0.14 eV without RPBE)", "signs": "agree"}, "rates": {"about": "By transition-state theory, at kT/h over the highest in free energy of the top and the two sides, with no tunnelling, diffusion or count of equivalent paths. Where two fragments meet, a constant is per site, and is to be multiplied by both coverages. The adsorbate's atoms vibrate harmonically on a rigid slab, with imaginary modes and those under 50 cm⁻¹ raised to that, which understates the entropy of what is loosely bound.", "°C": [200, 300, 400], "forward": {"rev-vdW-DF2_zero_point_change_to_the_top_eV": -0.13, "rev-vdW-DF2_prefactor_over_the_top_at_300_°C_per_s": "2.1e+12", "log10_rate_constant_per_s": {"rev-vdW-DF2": [9.9, 10.3, 10.6], "r²SCAN+rVV10": [10.3, 10.7, 11.0], "optB88-vdW": [8.6, 9.3, 9.8], "RPBE": [9.0, 9.6, 10.0], "range": [1.7, 1.4, 1.2], "range_without_RPBE": [1.7, 1.4, 1.2]}}, "backward": {"rev-vdW-DF2_zero_point_change_to_the_top_eV": -0.01, "rev-vdW-DF2_prefactor_over_the_top_at_300_°C_per_s": "3.6e+12", "log10_rate_constant_per_s": {"rev-vdW-DF2": [5.1, 6.4, 7.4], "r²SCAN+rVV10": [4.8, 6.1, 7.1], "optB88-vdW": [4.6, 6.0, 7.0], "RPBE": [4.3, 5.8, 6.8], "range": [0.8, 0.6, 0.6], "range_without_RPBE": [0.5, 0.4, 0.4]}}, "from_the_gas": {"about": "Of an ideal gas that is trapped at every collision, and then either leaves or takes this step, on 15 sites a nm².", "collisions_per_site_and_s_at_10_Pa": [8400.0, 7600.0, 7100.0], "log10_chance_per_collision": {"rev-vdW-DF2": [0.0, 0.0, 0.0], "r²SCAN+rVV10": [0.0, 0.0, 0.0], "optB88-vdW": [0.0, 0.0, 0.0], "RPBE": [0.0, 0.0, 0.0], "range": [0.0, 0.0, 0.0], "range_without_RPBE": [0.0, 0.0, 0.0]}}}, "in_rev-vdW-DF2": {"apart": {"cyclo[C(CHCH3)CHCHCHCH]*": "C to 1 Rh (×5)", "cyclo[C(CHCH2)CHCHCHCH]*": "C to 1 Rh (×7)", "H*": "H to 2 Rh"}, "along_the_path": {"before": {"eV_against_the_top_on_the_structures_mesh": -0.01, "parting_C1–H2_Å": 1.24, "bonded": "C to 1 Rh (×7); H to 1 Rh"}, "top": {"eV_against_the_top_on_the_structures_mesh": 0.0, "parting_C1–H2_Å": 1.37, "bonded": "C to 1 Rh (×7); H to 2 Rh"}, "after": {"eV_against_the_top_on_the_structures_mesh": -0.45, "parting_C1–H2_Å": 2.64, "bonded": "C to 1 Rh (×7); H to 2 Rh"}}, "at_the_top": {"bonds_to_the_slab_Å": {"C1–Rh(s)": [2.26], "H2–Rh(s)": [1.76, 2.0], "C5–Rh(s)": [2.21], "C7–Rh(s)": [2.18], "C8–Rh(s)": [2.19], "C10–Rh(s)": [2.22], "C12–Rh(s)": [2.21], "C14–Rh(s)": [2.14]}, "own_bonds_Å": {"C1–H2": 1.37, "C1–C5": 1.46, "C5–C7": 1.44, "C7–C8": 1.45, "C8–C10": 1.47, "C10–C12": 1.43, "C7–C14": 1.49, "C12–C14": 1.47}, "bader_charge_e": -0.21, "bader_charges_e": {"C1": -0.07, "C5": -0.08, "C7": -0.07, "C8": -0.11, "C10": -0.09, "C12": -0.08, "C14": -0.09}, "work_function_eV": {"clean": 5.15, "with_it": 4.12}, "d_band_centre_of_the_bonded_atoms_when_clean_eV": -1.7, "largest_move_of_a_slab_atom_Å": 0.2, "wavenumbers_cm-1": "441i 98 119 128 218 305 319 325 351 410 437 566 578 607 628 750 762 766 798 849 871 880 920 959 963 1031 1062 1108 1128 1178 1195 1261 1292 1318 1354 1411 1436 1501 2994 3021 3044 3068 3070 3071 3096", "structure_Å": "C1 0.00 0.00 2.34; H2 -0.61 0.73 1.35; H3 -0.83 -0.68 2.58; H4 0.05 0.86 3.02; C5 1.29 -0.61 2.07; H6 2.18 -0.07 2.40; C7 1.48 -2.03 1.84; C8 2.74 -2.73 1.95; H9 3.59 -2.38 2.55; C10 2.48 -4.15 1.67; H11 3.12 -4.96 2.03; C12 1.09 -4.31 1.37; H13 0.54 -5.25 1.45; C14 0.42 -2.99 1.42; H15 -0.59 -2.92 1.83; Rh(s) 0.49 0.09 0.14; Rh(s) -1.67 1.77 0.01; Rh(s) 2.64 -1.68 0.03; Rh(s) 2.23 -4.27 -0.53; Rh(s) 0.14 -2.52 -0.64"}}, "notes": ["No barrier was sought between the gas and its adsorbed state."], "run_times": ["a search for a fragment's poses with the learned potential PET-MAD (87 atoms): 698 s on 16 vCPUs (AMD EPYC).", "a search for a step's saddles with the learned potential PET-MAD (87 atoms): 796 s on 16 vCPUs (AMD EPYC).", "rev-vdW-DF2 search for a saddle and its ends in our DFT code, with the learned potential PET-MAD choosing the steps, 2 runs (87 atoms): 477 to 672 s each on 16 vCPUs (AMD EPYC).", "rev-vdW-DF2 relaxation of a slab in our DFT code (72 atoms): 34 s on 16 vCPUs (AMD EPYC).", "rev-vdW-DF2 single point on a slab in our DFT code, with a search for lower electronic states, 3 runs (72 to 87 atoms): 25 to 457 s each on 16 vCPUs (AMD EPYC).", "r²SCAN+rVV10 single point on a slab in our DFT code, with a search for lower electronic states, 2 runs (72 to 87 atoms): 122 to 387 s each on 16 vCPUs (AMD EPYC, Intel Xeon).", "optB88-vdW single point on a slab in our DFT code, with a search for lower electronic states, 2 runs (72 to 87 atoms): 38 to 52 s each on 16 vCPUs (AMD EPYC).", "RPBE single point on a slab in our DFT code, with a search for lower electronic states, 2 runs (72 to 87 atoms): 29 to 44 s each on 16 vCPUs (AMD EPYC).", "searches for saddles and their ends with a learned potential, and not DFT (87 atoms): 26 s on one shared H100.", "rev-vdW-DF2 force constants of an adsorbate by finite differences in our DFT code, 3 runs (87 atoms): 523 to 690 s each on 16 vCPUs (AMD EPYC)."]}